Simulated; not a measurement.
{"formula": "In0.104Ga0.896Se", "space_group": "P-6m2", "property": "random alloy", "of": {"alloy": "In1-xGaxSe", "x": 0.896}, "method": {"name": "r²SCAN+rVV10 on a special quasirandom cell of 96 atoms, at 0 K and without the entropy of mixing; the gap is HSE06's without spin–orbit coupling, self-consistent on one k-point, plus what a dense mesh adds in the end members, and with degenerate band edges averaged", "program": "The DFT code, and icet 4.0 for the arrangement", "known_error": "In our tests on 150 semiconductors to which it gave 1 to 4 eV, HSE06 missed the measured gap by 0.3 eV on average, and was up to about 1 eV too narrow in ionic ones; in 15 alloys, mostly of tetrahedral semiconductors, its bowing was 0.2 eV off on average."}, "notes": ["The gap with spin–orbit coupling is HSE06's, less the 0.02 eV that the coupling takes from the end members' gaps in r²SCAN+rVV10, in proportion.", "The distances are means over each shared site's 4 nearest atoms.", "In is spread evenly over 2 kinds of site, though real atoms may prefer one.", "The formation energy is relative to α-Ga, fcc In and trigonal Se.", "Our list of phases has no other structure of this formula, so none was compared."], "values": {"band_gap_eV": 1.75, "band_gap_with_spin_orbit_eV": 1.73, "gap_type": "direct", "valence_top_at": "Γ", "conduction_bottom_at": "Γ", "gaps_to_the_conduction_edge_at_other_points_eV": {"L": 1.98}, "bowing_at_this_x_eV": 0.29, "end_members_gaps_in_this_structure_eV": {"InSe": 1.15, "GaSe": 1.84}, "mixing_energy_meV_per_atom": 5.2, "interaction_parameter_eV_per_shared_site": 0.111, "formation_energy_eV_per_atom": -0.669, "density_g_per_cm3": 5.08, "volume_Å3_per_atom": 25.06, "volume_above_vegards_law_percent": 0.2, "mean_nearest_neighbour_distances_Å": {"In–Ga": 2.59, "In–Se": 2.63, "Ga–Ga": 2.44, "Ga–Se": 2.46}}, "structure": {"cell": {"a": 3.782, "c": 16.189}, "sites": [[{"In": 0.104, "Ga": 0.896}, "2g", 0, 0, 0.076], [{"In": 0.104, "Ga": 0.896}, "2h", "1/3", "2/3", 0.4235], ["Se", "2g", 0, 0, 0.351], ["Se", "2i", "2/3", "1/3", 0.1479]], "relaxed_in": "r²SCAN+rVV10", "starting_structure": "one between the relaxed InSe and GaSe, both begun in the structure of InSe, which is a calculated one from the Materials Project"}, "ground_state": {"method": "r²SCAN+rVV10", "program": "dft", "energy_above_hull_meV_per_atom": 5}, "notes_on_the_results": {"notes": ["The structure is the supercell's average, in InSe's symmetry, and the atoms lie up to 0.18 Å from its sites. A learned potential took the relaxation's first steps, and DFT finished it."]}, "run_times": {"this_property": ["r²SCAN+rVV10 single point, 6 runs (8 atoms): from 9 s (72 k-points, spin-polarised) to 19 s (96 k-points) on 4 vCPUs (AMD EPYC), summing to 84 s.", "r²SCAN+rVV10 relaxation, 7 runs (8 atoms): from 7 s (72 k-points, 2 steps) to 17 s (72 k-points, 7 steps) on 4 vCPUs (AMD EPYC), summing to 88 s.", "r²SCAN+rVV10 relaxation, 3 runs: from 6 s (8 atoms, 300 k-points, 5 steps) to 3.6 min (96 atoms, 2×2×2 k-mesh, 7 steps) on 16 vCPUs (AMD EPYC), summing to 3.9 min.", "r²SCAN+rVV10 single point with band energies, 2 runs: 8 s (8 atoms, 128 k-points, bands at 78 k-points) and 45 s (96 atoms, 1 k-point, bands at 3 k-points) on 16 vCPUs (AMD EPYC).", "r²SCAN+rVV10 single point with band energies, 5 runs (8 atoms): from 7 s (128 k-points, bands at 3 k-points) to 15 s (72 k-points, bands at 56 k-points) on 4 vCPUs (AMD EPYC), summing to 53 s.", "The learned potential PET-MAD, first guess at the structure, which DFT may not use (8 atoms): 18 s on 4 vCPUs (AMD EPYC).", "The learned potential PET-MAD, relaxations of the shaken end members, with the choice of their supercell (96 atoms): 35 s on 4 vCPUs (AMD EPYC).", "HSE06 single point with band energies, 4 runs (8 atoms, bands at 3 k-points): from 22 s (12 k-points) to 40 s (98 k-points) on 16 vCPUs (AMD EPYC), summing to 1.9 min.", "icet and the learned potential PET-MAD, search for a special quasirandom structure, and its relaxation to start DFT from (96 atoms): 39 s on 4 vCPUs (AMD EPYC).", "r²SCAN+rVV10+SOC single point with band energies, 2 runs (8 atoms, 12 k-points, bands at 3 k-points): 22 to 29 s each on 4 vCPUs (AMD EPYC).", "HSE06 single point with unfolded bands (96 atoms, 1 k-point, bands at 2 k-points): 86 min on 32 vCPUs (Intel Xeon).", "Together these used 48 vCPU-hours.", "Its runs, timed or not, include those on its pure end members."]}}